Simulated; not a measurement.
{"formula": "HoRh3B", "space_group": "Pm-3m", "property": "relaxed structure and formation energy", "method": {"name": "r²SCAN", "program": "our DFT code", "known_error": "On compounds of trivalent lanthanides with 4f in the core in our tests, it missed measured volumes by 1.5% and five formation enthalpies by 0.1 eV per atom on average. Its competing phases and elements may have used one too. Put on one zero, their energies agreed within 0.13 meV per atom in nine of ten, but about one magnetic run in fifty ended in another state."}, "notes": ["A learned potential took the relaxation's first steps, and DFT finished it. No distortion of lower symmetry was looked for, except any that an order of spins or orbitals brings, so the crystal may be unstable against one.", "The hull is built from a list of measured and predicted phases of these elements, in the same method. Most of those were relaxed by a learned potential and then loosely by DFT, which in a few left the potential's cell as it was.", "The states at the Fermi level are averaged over about 0.1 eV.", "The formation energy is relative to hcp Ho (taken without spin, though weak 5d moments would lower it by about 20 meV per atom), fcc Rh and α-rhombohedral B.", "Our list of phases has no other structure of this formula, so none was compared.", "Ho is calculated as trivalent, with its 4f electrons held in the core, so their moment and levels are left out. Its PAW file is pslibrary's, regenerated with an added f projector that was set by agreement with VASP.", "Holding 4f in the core leaves false steps in formation energy from one lanthanide to the next. The energy above the hull mostly cancels these steps. A frozen 4f shell overstates the lanthanides' contraction. In our r²SCAN tests against measured cells, insulators' volumes were typically 2% too large with Pr or Nd and 1 to 2% too small with Dy to Tm, against 0.5% too large with Y, La or Lu."], "caution": "Some of these results are doubtful; see the notes after them.", "structure": {"cell": {"a": 4.159}, "sites": [["Ho", "1a", 0, 0, 0], ["Rh", "3c", 0, 0.5, 0.5], ["B", "1b", 0.5, 0.5, 0.5]], "relaxed_in": "r²SCAN", "before_relaxation": {"source": "a measured one from the Crystallography Open Database", "space_group": "Pm-3m", "cell": {"a": 4.151}, "sites": [["Ho", "1a", 0, 0, 0], ["Rh", "3c", 0, 0.5, 0.5], ["B", "1b", 0.5, 0.5, 0.5]]}}, "values": {"formation_energy_eV_per_atom": -0.876, "energy_above_hull_meV_per_atom": 0, "band_gap_eV": 0.0, "states_at_fermi_level_per_eV_per_atom": 0.62, "unenhanced_sommerfeld_coefficient_mJ_per_K2_per_mol_of_atoms": 1.45, "density_g_per_cm3": 11.18, "volume_Å3_per_atom": 14.39, "magnetic_order_without_4f_moments": "ferromagnetic", "kind_of_order_is_decided_in_this_method": false, "net_moment_without_4f_moments_μB_per_formula_unit": 0.5, "dimensions_of_bonding": 3, "is_polar": false, "nearest_neighbours_Å": {"Rh–B": 2.08, "Ho–Rh": 2.94}, "neighbours": {"Ho": "12 Rh at 2.94 Å [cuboctahedron]", "Rh": "2 B at 2.08 Å (180° apart), 4 Ho at 2.94 Å and 8 Rh at 2.94 Å", "B": "6 Rh at 2.08 Å [BRh₆ octahedron]"}, "lowest_mixture_of_other_formulas": [{"formula": "Ho5Rh15B4", "space_group": "P4/mmm", "share_of_atoms": 0.8, "formation_energy_eV_per_atom": -0.831, "structure_is_by_analogy": true}, {"formula": "HoRh3B2", "space_group": "P6/mmm", "share_of_atoms": 0.2, "formation_energy_eV_per_atom": -0.792, "structure_is_from": "the Materials Project"}], "energy_above_that_mixture_meV_per_atom": -53}, "measured": ["Measured at an unlisted temperature: a = 4.151 Å (Takei and Shishido, Journal of the Less Common Metals, 1984; COD 1511183). The relaxed volume is 0.6% larger.", "Measured: volume 14.30 Å³/atom (diffraction).", "Measured: volume 14.40 Å³/atom (diffraction)."], "notes_on_the_results": {"notes": ["The relaxed crystal is itself among the listed phases, one from the Materials Project, and the Materials Project or the COD lists a sample in its space group.", "The magnetic order is undecided, since the lowest states are too close to rank with confidence. DFT often gives a metal weak moments, outside its 4f shells, that the real one lacks, so this one's may not be real."]}, "run_times": {"relaxation_and_ground_state": ["Our DFT code, r²SCAN single point, 13 runs: from 5 s (5 atoms, 1,372 k-points) to 29 s (10 atoms, 7×7×7 k-mesh, spin-polarised, light settings) on 4 vCPUs (AMD EPYC), summing to 2.5 min.", "Our DFT code, r²SCAN relaxation (5 atoms, 500 k-points, 5 steps): 6 s on 4 vCPUs (AMD EPYC).", "Our DFT code, r²SCAN single point with band energies (5 atoms, 1,372 k-points, bands at 118 k-points, spin-polarised): 17 s on 4 vCPUs (AMD EPYC).", "Together these used 12 vCPU-minutes."]}}